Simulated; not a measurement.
{"formula": "MgSiN2", "space_group": "Pna2_1", "property": "point defect", "of": {"defect": "Si on Mg's site"}, "method": {"name": "HSE06 supercell at one k-point, with the atoms held where r²SCAN left them after a search in PBEsol, and corrected for its size", "program": "VASP 6.6.1, with our DFT code for the band gap and the permittivities, and pydefect 0.10.1 for the correction", "known_error": "This sort of defect wasn't checked systematically, but donors' levels deeper than 0.1 eV were 0.3 eV from measured ones on average, and anion vacancies' 0.5 eV."}, "notes": ["Charges from +2 to −4 were calculated, in a supercell of 64 atoms whose images lie 9.7 Å apart. There, at one mean-value k-point, away from Γ, VASP relaxed 25 defect structures with PBEsol, and then, with r²SCAN, the best at each charge that the defect held. A relaxation stops, often at its first step in the second functional, once it is predicted to gain under 4 meV more in the first or 8 meV in the second, and that gain is counted. One that runs out of steps may have up to 50 meV left. The size correction (after Kumagai and Oba) uses a static permittivity of 7.5 to 9.3 by axis.", "Only the nearest neighbours are listed, so longer bonds may be left out.", "The remaining notes are on the crystal's structure and ground state.", "The gap in r²SCAN is typically 20 to 30% too narrow, by our tests."], "caution": "Some of these results are doubtful; see the notes after them.", "structure": {"cell": {"a": 5.271, "b": 6.454, "c": 4.985}, "sites": [["Mg", "4a", 0.0846, 0.1228, 0], ["Si", "4a", 0.0701, 0.6255, 0.0124], ["N", "4a", 0.0484, 0.5953, 0.3594], ["N", "4a", 0.1094, 0.1557, 0.423]], "relaxed_in": "r²SCAN", "starting_structure": "a calculated one from the Materials Project"}, "values": {"host_band_gap_eV": 5.53, "stable_charges": [2, 0, -1, -2], "transition_levels": [{"charges": "+2/0", "above_valence_band_eV": 3.8, "below_conduction_band_eV": 1.73}, {"charges": "0/-1", "above_valence_band_eV": 4.79, "below_conduction_band_eV": 0.74}, {"charges": "-1/-2", "above_valence_band_eV": 4.89, "below_conduction_band_eV": 0.64}]}, "ground_state": {"method": "r²SCAN", "program": "our DFT code", "energy_above_hull_meV_per_atom": 0, "magnetic_order": "none"}, "notes_on_the_results": {"notes": ["VASP then ran HSE06 on seven of the defect's structures and on the perfect cell, with the atoms held. Those are the states that were stable in r²SCAN or might become so, and the hybrid hasn't tested any other charge. The valence-band top is the perfect cell's highest level, moved by r²SCAN's step from its k-point to the true top, and the gap of 5.5 eV is HSE06's by our DFT code.", "As the Fermi level rises through the gap, the defect's charge goes from +2 to 0, then −1, then −2. (+2/0) lies 3.80 eV above the valence-band top and 1.73 eV below the conduction-band bottom. It takes more than one electron at once (negative U), and there the charge +1 lies 0.28 eV higher. (0/−1) lies 4.79 eV above the valence-band top and 0.74 eV below the conduction-band bottom. (−1/−2) lies 4.89 eV above the valence-band top and 0.64 eV below the conduction-band bottom.", "Counting from the valence-band top, the study from r²SCAN's energies, in the same gap, has (+2/0) at 3.86 eV; (0/−1) at 4.79 eV; (−1/−2) at 5.00 eV.", "At a charge of +2, it has 4 N at 1.79 to 1.85 Å, where Mg had 4 N at 2.07 to 2.12 Å. At a charge of 0, it has 3 N at 1.89 to 1.96 Å, where Mg had 4 N at 2.07 to 2.12 Å, and one N atom has moved 0.8 Å away from the defect's site. At a charge of −1, with one unpaired electron and 52% of the atoms' spin on one Si, it has 2 N at 1.90 Å, where Mg had 4 N at 2.07 to 2.12 Å, and lies 0.4 Å off the site. At a charge of −2, it has 2 N at 1.96 to 1.98 Å, where Mg had 4 N at 2.07 to 2.12 Å, and lies 0.5 Å off the site.", "The charge −1 is stable by only 0.05 eV, which is within this method's error, so it may not be stable at all. HSE06 often makes so wide a gap too narrow, by a few tenths of an eV or, in the widest, by over 2 eV, so levels may lie further from one edge or both than is given, and one just inside the true gap may be missed.", "The remaining notes are on the crystal's structure and ground state.", "Learned potentials relaxed some other structures of this formula and put them higher, and DFT didn't calculate them, so one may still be lower."]}, "run_times": {"this_property": ["Our DFT code, r²SCAN single point (16 atoms, 72 k-points): 8 s on 4 vCPUs (Intel Xeon).", "Our DFT code, HSE06 single point with band energies (16 atoms, 36 k-points, bands at 1 k-point): 19 s on 16 vCPUs (AMD EPYC).", "Our DFT code, r²SCAN single point with band energies (16 atoms, 108 k-points, bands at 4 k-points): 9 s on 4 vCPUs (AMD EPYC).", "Our DFT code, r²SCAN DFPT Γ-point phonons, permittivity and Born charges with their ground state (16 atoms, 72 k-points, 288-point k-mesh for the field's response in a reduced basis): 4.5 min on 16 vCPUs (AMD EPYC).", "pydefect, finite-size charge corrections, 32 runs: 2 to 3 s each on 4 vCPUs, summing to 65 s.", "Its runs, timed or not, include those on the perfect crystal, and the semilocal search for the defect's structures."]}}